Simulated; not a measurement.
{"formula": "C3H3F3NNaO3S", "space_group": "Pnma", "property": "electric field gradients and quadrupole couplings", "method": {"name": "r²SCAN+rVV10", "program": "dft", "known_error": "In our tests on 74 crystals, 83 quadrupole couplings of various elements lay typically 10% from the measured ones, and within 25% four times in five, though small ones can be far off."}, "notes": ["The gradients are for atoms at rest. Vzz is the tensor's principal value of largest size. A coupling is the size of eQVzz/h, for the isotope's tabulated quadrupole moment Q (Stone, IAEA, INDC(NDS)-0833, 2021). A site's number counts its element's sites in the structure's order.", "Our tests had no ²H, and no ¹⁴N in a molecule. Where water or a CH₃, NH₃ or NH₄ group turns, a measured coupling is an average, and can be far smaller.", "The remaining notes are on the crystal's structure and ground state.", "The gap in r²SCAN+rVV10 is typically 20 to 30% too narrow, by our tests."], "values": {"sites": {"Na": {"Vzz_1e21_V_per_m2": 0.95, "asymmetry": 0.55, "Vzz_axis": "at 87° to its shortest bond (to O)", "isotope": "23Na", "quadrupole_coupling_size_MHz": 2.39, "highest_NQR_line_MHz": 1.25}, "C1": {"Vzz_1e21_V_per_m2": -4.33, "asymmetry": 0.11}, "C2": {"Vzz_1e21_V_per_m2": 2.21, "asymmetry": 0.12}, "C3": {"Vzz_1e21_V_per_m2": -4.04, "asymmetry": 0.02}, "O1": {"Vzz_1e21_V_per_m2": 11.9, "asymmetry": 0.22, "isotope": "17O", "quadrupole_coupling_size_MHz": 7.37, "highest_NQR_line_MHz": 2.19}, "O2": {"Vzz_1e21_V_per_m2": 11.9, "asymmetry": 0.34, "isotope": "17O", "quadrupole_coupling_size_MHz": 7.35, "highest_NQR_line_MHz": 2.16}, "N": {"Vzz_1e21_V_per_m2": -6.96, "asymmetry": 0.06, "isotope": "14N", "quadrupole_coupling_size_MHz": 3.44, "highest_NQR_line_MHz": 2.63}, "H1": {"Vzz_1e21_V_per_m2": 2.81, "asymmetry": 0.05, "isotope": "2H", "quadrupole_coupling_size_MHz": 0.194, "highest_NQR_line_MHz": 0.148}, "H2": {"Vzz_1e21_V_per_m2": 2.74, "asymmetry": 0.03, "isotope": "2H", "quadrupole_coupling_size_MHz": 0.189, "highest_NQR_line_MHz": 0.144}, "S": {"Vzz_1e21_V_per_m2": 2.65, "asymmetry": 0.06, "isotope": "33S", "quadrupole_coupling_size_MHz": 4.45, "highest_NQR_line_MHz": 2.23}, "F1": {"Vzz_1e21_V_per_m2": 27.2, "asymmetry": 0.0}, "F2": {"Vzz_1e21_V_per_m2": 27.3, "asymmetry": 0.01}}}, "structure": {"cell": {"a": 19.853, "b": 7.503, "c": 4.81}, "sites": [["Na", "4a", 0, 0, 0], ["C", "4c", 0.1157, 0.25, 0.3592], ["C", "4c", 0.1674, 0.25, 0.5695], ["C", "4c", 0.3328, 0.25, 0.8653], ["O", "4c", 0.4606, 0.25, 0.7554], ["O", "8d", 0.0776, 0.5866, 0.6653], ["N", "4c", 0.0749, 0.25, 0.1881], ["H", "4c", 0.2166, 0.25, 0.4703], ["H", "8d", 0.1617, 0.1314, 0.6983], ["S", "4c", 0.4195, 0.25, 0.0056], ["F", "4c", 0.2873, 0.25, 0.0716], ["F", "8d", 0.1781, 0.6055, 0.2084]], "relaxed_in": "r²SCAN+rVV10", "starting_structure": "a measured one from the Crystallography Open Database"}, "ground_state": {"method": "r²SCAN+rVV10", "program": "dft", "energy_above_hull_meV_per_atom": 282, "magnetic_order": "none"}, "notes_on_the_results": {"notes": ["The remaining notes are on the crystal's structure and ground state.", "Its volume ends 5% smaller than in the measured structure from which it began. The calculation leaves out thermal and zero-point expansion."]}, "run_times": {"this_property": ["r²SCAN+rVV10 single point with electric field gradients (60 atoms, 72 k-points): 24 s on 16 vCPUs (AMD EPYC)."]}}